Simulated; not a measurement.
{"formula": "SrMoO4", "space_group": "I4_1/a", "property": "the optical frequencies, with the atoms that move in each", "method": {"name": "lattice dynamics at Γ, starting from the crystal as relaxed in LAK", "program": "VASP 6.6.1", "run_in": "LAK", "as_run": ["VASP calculated the vibrations at Γ from displacements in LAK, for the relaxed crystal."], "in_general": "The harmonic frequencies at the zone centre of the primitive cell are calculated in the ground state's own method and magnetic order, for a metal or an insulator. They leave out the longitudinal shift, anharmonicity and the rest of the zone, so they can't show that a crystal is stable. Against 15 or more crystals' measurements, r²SCAN's and HSE06's highest frequency was typically 2 or 3% off, more if soft. Our DFT code gives the force constants, or VASP the forces on displaced atoms, from which our own scripts take them. The scripts impose the crystal's symmetry and the acoustic sum rule, and find the modes."}, "notes": ["VASP calculated the vibrations at Γ from displacements in LAK, for the relaxed crystal."], "values": {"lowest_optical_vibration_at_Γ_in_cm⁻¹": 103, "highest_vibration_at_Γ_without_the_longitudinal_shift_in_cm⁻¹": 892}, "structure": {"origin_choice": 2, "cell": {"a": 5.436, "c": 12.073}, "sites": [["Sr", "4a", 0, 0.25, 0.125], ["Mo", "4b", 0, 0.25, 0.625], ["O", "16f", 0.1375, 0.0138, 0.7061]], "relaxed_in": "LAK", "starting_structure": "a measured one from the Crystallography Open Database"}, "notes_on_the_results": {"notes": ["Optical vibrations at Γ in cm⁻¹, each with the element that has the largest share of its kinetic energy: 103 (60% Mo), 118 (×2, 57% Sr), 136 (×2, 73% O), 148 (×2, 38% Sr), 159 (63% Sr), 172 (81% Sr), 177 (×2, 40% Sr), 192 (100% O), 238 (100% O), 243 (×2, 86% O), 274 (86% O), 326 (×2, 85% O), 330 (100% O), 336 (99% O), 375 (94% O), 387 (×2, 91% O), 402 (100% O), 406 (97% O), 780 (82% O), 787 (×2, 79% O), 797 (×2, 78% O), 838 (78% O), 892 (100% O), 892 (100% O). In a polar crystal these are the transverse frequencies.", "Each element's frequency in cm⁻¹, if one of its atoms moved in every primitive cell, all in step, with the other atoms held, as a root mean square over sites and directions: Sr 141, Mo 396 and O 503. The root mean square of all the frequencies at Γ, with the three acoustic ones as zero, is 445 cm⁻¹."]}, "run_times": {"this_calculation": ["VASP, LAK forces in one displaced cell for Γ phonons, 10 runs (12 atoms, 75 k-points): 93 s to 3.1 min each on 16 vCPUs, summing to 22 min."]}}